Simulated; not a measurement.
{"formula": "SrPdF4", "space_group": "Fddd", "property": "effective masses", "method": {"name": "r²SCAN without spin–orbit coupling or phonons, as the bare bands' conductivity masses, averaged over each edge's carriers at 300 K", "program": "The DFT code and BoltzTraP2 26.3.1"}, "notes": ["A carrier's mass is the harmonic mean over directions.", "The distance to the next band is the least at one k-point, among the states within 0.1 eV of the edge.", "Coordinates of k are in the reciprocal axes of the conventional cell.", "The remaining notes are on the crystal's structure and ground state.", "In our tests on compounds of Rh, Ir, Pd, Pt or Au with oxygen or a halogen, the gap in r²SCAN was typically 30 to 50% narrower than HSE06's, which may itself be too wide."], "caution": "Some of these results are doubtful; see the notes after them.", "values": {"electron_mass_mₑ": 8.9, "electron_masses_by_direction_mₑ": {"along c": 5.5, "along a": 8.1, "along b": 30}, "electron_density_of_states_mass_mₑ": 12, "effective_density_of_conduction_states_at_300_K_per_cm3": 1e+21, "conduction_bottom_at": "near k = (0, 0.57, 0)", "distance_to_the_next_conduction_band_eV": 0.0, "hole_mass_mₑ": 10, "hole_masses_by_direction_mₑ": {"along c": 6.6, "along a": 13, "along b": 15}, "hole_density_of_states_mass_mₑ": 13, "effective_density_of_valence_states_at_300_K_per_cm3": 1.2e+21, "valence_top_at": "zone-boundary point k = (0, 0, 1)", "distance_to_the_next_valence_band_eV": 0.0}, "structure": {"origin_choice": 2, "cell": {"a": 7.092, "b": 8.965, "c": 11.418}, "sites": [["Sr", "8a", 0.125, 0.125, 0.125], ["Pd", "8b", 0.125, 0.125, 0.625], ["F", "32h", 0.0819, 0.3503, 0.9937]], "relaxed_in": "r²SCAN", "starting_structure": "a calculated one from the Alexandria database"}, "ground_state": {"method": "r²SCAN", "program": "dft", "energy_above_hull_meV_per_atom": 74, "magnetic_order": "none"}, "notes_on_the_results": {"notes": ["Two bands meet at the valence top, to within 5 meV.", "The gap of these bands, 1.38 eV, is well under HSE06's with spin–orbit coupling, 3.31, so their edges may be other states than the real ones, or have other shapes.", "The remaining notes are on the crystal's structure and ground state.", "The crystal lies 74 meV per atom above another structure of this formula, one from the Materials Project in space group I4/mcm."], "on_the_method": {"known_error": "We have no test on bands as narrow as its electrons' and holes', whose masses depend strongly on the functional, and whose real carriers often hop as small polarons."}}, "run_times": {"this_property": ["r²SCAN single point with band energies, 3 runs (12 atoms, 4×4×4 k-mesh): from 8 s (bands at 1 k-point) to 14 s (bands at 58 k-points) on 4 vCPUs (AMD EPYC), summing to 31 s.", "r²SCAN single point with band energies, 3 runs (12 atoms, 4×4×4 k-mesh): from 9 s to 12 s (both of those: bands at 320 k-points) on 16 vCPUs (AMD EPYC), summing to 33 s.", "BoltzTraP2, band interpolation and Boltzmann transport (12 atoms, 6 bands, 262 irreducible k-points): 10 s on 4 vCPUs (AMD EPYC).", "Together these used 12 vCPU-minutes."]}}